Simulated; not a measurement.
{"step": "CH3CH2I* → CH2CH2I* + H*", "covered_by": "N(CH3)2*, 5 in the cell, or 4.5 a nm²", "face": "Mo(110)", "about": "Part of a network of reactions for the thermal atomic layer deposition of Mo on itself. The slab was cut from the crystal at rev-vdW-DF2's lattice (a = 3.149 Å), and is 6.7 Å thick, with its lowest 50% of atoms held. In rev-vdW-DF2's tests of this slab with Cl, CO and an adatom, a finer k-mesh than the energies' moved an energy of adsorption by up to 0.03 eV (1.5%), a wider cell (where the site was the same) by 0.02 eV (0.8%), and more held layers by 0.02 eV (0.9%), where the percentages are of those energies' mean size. ", "method": "Plane-wave PAW DFT in our DFT code. rev-vdW-DF2 made the structures and vibrations, from starts that learned potentials proposed, and r²SCAN+rVV10, optB88-vdW and RPBE are single points on those structures. optB88-vdW is close kin to rev-vdW-DF2, so their agreement shows little. RPBE has no dispersion, so it binds large fragments too weakly, to the slab and to each other. A star marks what is adsorbed. Energies are electronic, with no zero-point energy unless they say so. PET-MAD ran with D3 dispersion. The slab is Mo64, with its lowest 32 atoms held, in a cell of 1.12 nm² by 25 Å, with a dipole correction. Its k-mesh is 2×2 shifted for structures and 3×3 for energies, which are extrapolated from a Gaussian smearing of 0.2 eV. Each energy had a search for lower electronic states. rev-vdW-DF2's also tested for a magnet, and the other methods have spin only where it found one. In a bond or a structure the slab's atoms are marked (s) and the layer's (l), and z is from the slab's highest atom under the layer alone. Atoms count as bonded within 1.22 times the sum of their covalent radii plus 0.1 Å, and hollows of different stacking aren't told apart. Wavenumbers are with the slab held still, so by the reduced mass the stretch of a bond to one of its atoms is too low, by up to about half where that atom is much the lighter. The layer is held still too, so the stretch of a heavy atom's bond to one of its light atoms can be several times too low. The layer's copies are spectators, and whatever the equation names is added to them. Every structure has that same count, which stay whole on the slab but are arranged anew, and its energy is taken against the layer alone, as its own search arranged it, which needn't be the lowest way. What is added can squeeze the spectators into the rest of a small cell, which can cost more than on a wide face at this coverage. Only a metal atom that is added, bare or in a complex, may bond to spectators, and not if one of its ligands is their like. Any other bond to one counts as another species, and so as another step. Whether such a layer would form, or last at a process's temperature, isn't tested here. Each reactant and product is at its lowest found, in a cell of its own with the whole layer.", "the_layer_alone_in_rev-vdW-DF2": {"copies_by_their_bonds": {"N to 2 Mo": 3, "H to 1 Mo; N to 2 Mo": 2}}, "search": "The learned potential PET-MAD began 18 scans and 40 guesses with the bonds half made, tried tops in 64 further arrangements of the spectators, and refined the lowest. DFT tried 3 of its lowest paths, and a lower one may exist. Moves between sites, of the spectators too, are taken to be faster than the step.", "known_errors": ["Against 15 barriers of small molecules on Ru, Rh, Ir and NiAl, derived from measurements (three are those of functionals that match molecular beams, one of them RPBE), the mean absolute error was 0.41 eV (46% of the mean size) in rev-vdW-DF2, 0.50 (55%) in r²SCAN+rVV10, 0.35 (39%) in optB88-vdW and 0.16 (18%) in RPBE. On average rev-vdW-DF2 put the 7 from the gas 0.56 eV (77%) too low, the 5 splittings on the surface 0.29 eV (31%) too low and the 3 recombinations 0.28 eV (22%) too high. In rev-vdW-DF2, 29 differences between them of over 0.2 eV (0.87 on average) were 58% off, and 86% had the right sign. So rev-vdW-DF2 missed our pass mark (0.2 eV and 25%, with differences under 50% off and 85% right in sign). RPBE met it. Trends between faces are barely tested. No measured case had a halogen, a precursor or a large ligand, or was on Mo or a silicide.", "That check is of clean faces. Among spectators only two values were checked, water's binding among O on Ru and CO's barrier to burning among O on Rh (with 0.44 of a layer, against the measured 0.5), and the mean absolute error was 0.18 eV (20% of the mean size) in rev-vdW-DF2, 0.33 (37%) in r²SCAN+rVV10, 0.18 (21%) in optB88-vdW and 0.27 (30%) in RPBE. These are too few for a pass.", "A lower arrangement may exist. A fragment that is no step's reactant has seldom had such a start.", "Of 161 random states and tops on covered faces, a search twice as long from another seed found one lower by over 0.1 eV for 29 (18%), by 1.12 eV at most, and only a higher one for 25. It found one for 1 of the 2 that had none.", "In 14 random cases with no spin in the narrower cells, VASP's r²SCAN+rVV10 gave the saddles' heights over their two ends within 0.008 eV of this program's on average (1.0% of their mean size), and 0.04 eV at worst."], "outcome": "The top is a saddle that was converged on DFT's forces, with a negative curvature along its mode. DFT relaxations from its two sides gave the structures before and after it. Those could stop at 0.05 eV/Å, so either may be a shelf and no true minimum.", "top_above_the_reactants_eV": {"covered": {"rev-vdW-DF2": 1.04, "r²SCAN+rVV10": 1.08, "optB88-vdW": 1.06, "RPBE": 1.17, "range": "0.13 eV, 12% of their mean size (0.04 eV without RPBE)"}}, "top_above_the_free_molecule_eV": {"covered": {"rev-vdW-DF2": 0.44, "r²SCAN+rVV10": 0.37, "optB88-vdW": 0.34, "RPBE": 1.83, "range": "1.49 eV, 200% of their mean size (0.10 eV without RPBE)", "signs": "agree"}}, "rates": {"about": "By transition-state theory, at kT/h over the highest in free energy of the top and the two sides, with no tunnelling, diffusion or count of equivalent paths. Where two fragments meet, a constant is per site, and is to be multiplied by both coverages. The adsorbate's atoms vibrate harmonically on a rigid slab, with imaginary modes and those under 50 cm⁻¹ raised to that, which understates the entropy of what is loosely bound. They leave out the layer's own vibrations and the entropy of its arrangements. The products apart have no energy here, so no rise to them is counted.", "°C": [200, 300, 400], "forward": {"rev-vdW-DF2_zero_point_change_to_the_top_eV": -0.15, "rev-vdW-DF2_prefactor_over_the_top_at_300_°C_per_s": "1.4e+12", "log10_rate_constant_per_s": {"rev-vdW-DF2": [2.7, 4.4, 5.6], "r²SCAN+rVV10": [2.3, 4.0, 5.3], "optB88-vdW": [2.4, 4.2, 5.4], "RPBE": [1.3, 3.2, 4.6], "range": [1.4, 1.2, 1.0], "range_without_RPBE": [0.4, 0.4, 0.3]}}, "from_the_gas": {"about": "Of an ideal gas that is trapped at every collision, and then either leaves or takes this step, on 15 sites a nm². It assumes a free way to where the path begins, which may be a ready hole in the layer, so the real chance may be orders of magnitude lower.", "collisions_per_site_and_s_at_10_Pa": [6500.0, 5900.0, 5400.0], "log10_chance_per_collision_if_the_way_in_is_free": {"rev-vdW-DF2": [-7.5, -6.8, -6.2], "r²SCAN+rVV10": [-6.8, -6.2, -5.7], "optB88-vdW": [-6.5, -5.9, -5.5], "RPBE": [-22.3, -19.0, -16.6], "range": [15.8, 13.1, 11.1], "range_without_RPBE": [1.0, 0.9, 0.7]}}}, "in_rev-vdW-DF2": {"apart": {"CH3CH2I*": "I to 1 Mo", "H*": "H to 3 Mo"}, "along_the_path": {"before": {"eV_against_the_top_on_the_structures_mesh": -0.55, "parting_C1–H3_Å": 1.11, "bonded": "it lies clear of the slab"}, "top": {"eV_against_the_top_on_the_structures_mesh": 0.0, "parting_C1–H3_Å": 1.47, "bonded": "C to 1 Mo; H to 1 Mo"}, "after": {"eV_against_the_top_on_the_structures_mesh": -1.13, "parting_C1–H3_Å": 2.57, "bonded": "C to 3 Mo; H to 1 Mo (×2); H to 3 Mo"}}, "at_the_top": {"bonds_to_the_slab_Å": {"C1–Mo(s)": [2.46], "H3–Mo(s)": [1.85]}, "own_bonds_Å": {"C1–H2": 1.11, "C1–H4": 1.1, "C1–C5": 1.47, "C5–H6": 1.09, "C5–H7": 1.09, "C5–I8": 2.29}, "bader_charge_e": -0.48, "bader_charges_e": {"C1": -0.18, "H2": 0.01, "H3": -0.13, "H4": 0.01, "C5": -0.08, "H6": 0.03, "H7": 0.03, "I8": -0.17}, "work_function_eV": {"the_layer_alone": 3.07, "with_it": 3.86}, "wavenumbers_cm-1": "1057i 22 28 65 115 160 186 303 381 545 640 747 956 1051 1060 1117 1216 1366 1416 1623 2877 3011 3028 3112", "to_the_nearest_spectators_Å": ["H6–H(l) 1.95", "H7–H(l) 2.10", "H4–H(l) 2.19"], "structure_Å": "C1 0.00 0.00 2.24; H2 -0.97 0.45 1.95; H3 1.08 -0.06 1.25; H4 0.59 0.77 2.74; C5 -0.16 -1.21 3.07; H6 0.77 -1.73 3.31; H7 -0.92 -1.90 2.71; I8 -0.87 -0.70 5.19; Mo(s) -0.03 -0.50 -0.16; H(l) 2.62 -2.02 2.79; H(l) -2.14 -3.37 1.82; H(l) 0.65 2.95 2.57"}}, "notes": ["CH2CH2I* has no energy on this layer, as no state was found in which both stay whole, with no bond between them that would count as another species.", "The clean face's top is no saddle.", "Where a top lies below the reactants or the products, the barrier is only the rise to the higher of those.", "In RPBE the reactant lies above the free molecule at this structure, so barriers and rates from that state mean little there."], "doubts": ["Some of these results are doubtful; see the notes after them."], "notes_on_the_results": {"doubts": ["CH3CH2I* had the program's warning on its electronic state: density in vacuum."]}, "run_times": ["a search for a fragment's layers with the learned potential PET-MAD (136 atoms): 2,316 s on 16 vCPUs (AMD EPYC).", "anneals by molecular dynamics, and relaxations with a learned potential, and not DFT (109 atoms): 113 s on one shared H100.", "relaxations with a learned potential, and not DFT (109 atoms): 2 s on one shared H100.", "rev-vdW-DF2 relaxation of a slab in our DFT code, 5 runs (109 atoms): 74 to 183 s each on 16 vCPUs (AMD EPYC).", "rev-vdW-DF2 single point on a slab in our DFT code, with a search for lower electronic states, 3 runs (109 to 117 atoms): 50 to 442 s each on 16 vCPUs (AMD EPYC, Intel Xeon).", "a search for a fragment's poses with the learned potential PET-MAD (72 atoms): 280 s on 16 vCPUs (AMD EPYC).", "a search for a step's saddles with the learned potential PET-MAD, 2 runs (72 to 117 atoms): 618 to 1,984 s each on 16 vCPUs (AMD EPYC).", "a search for a fragment's poses among spectators with the learned potential PET-MAD (117 atoms): 620 s on 16 vCPUs (AMD EPYC).", "rev-vdW-DF2 search for a saddle and its ends in our DFT code, with the learned potential PET-MAD choosing the steps (117 atoms): 2,703 s on 16 vCPUs (Intel Xeon).", "r²SCAN+rVV10 single point on a slab in our DFT code, with a search for lower electronic states, 2 runs (109 to 117 atoms): 133 to 237 s each on 16 vCPUs (AMD EPYC, Intel Xeon).", "optB88-vdW single point on a slab in our DFT code, with a search for lower electronic states, 2 runs (109 to 117 atoms): 53 to 105 s each on 16 vCPUs (AMD EPYC, Intel Xeon).", "RPBE single point on a slab in our DFT code, with a search for lower electronic states, 2 runs (109 to 117 atoms): 45 to 69 s each on 16 vCPUs (AMD EPYC, Intel Xeon).", "rev-vdW-DF2 force constants of an adsorbate by finite differences in our DFT code, 2 runs (117 atoms): 735 to 834 s each on 16 vCPUs (Intel Xeon)."]}